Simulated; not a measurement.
{"material": "amorphous Sn₀.₆Hf₀.₄O₁.₄₅N₀.₃₆ on GaN", "family": "amorphous insulators on GaN and silicon carbide", "design": {"channel": "GaN", "host": "Sn", "guest": "Hf", "share": 0.4, "nitrogen": 0.2}, "what": "one periodic stack of amorphous Sn₀.₆Hf₀.₄O₁.₄₅N₀.₃₆ and GaN(0001), with two interfaces", "formula": "Ga120Hf16Sn24H18N136O65", "method": "Quenched from the melt with the learned potential PET-MAD, and partly relaxed in r²SCAN with the channel's inner planes held. The barriers use this stack's line-up, HSE06 edges for the channel, and dielectric-dependent PBE0 edges for the vibrating glass. The channel is two mirrored halves, whose backs are capped with hydrogen and face each other across a gap.", "check_against_measurements": {"summary": "Barriers for holes were compared with 18 photoemission values from three groups, mostly of simple oxides on GaN. A change of insulator within one group's values was 0.63 eV off, against 1.03 eV for predicting no change, but among the metal oxides alone it was hardly better than predicting no change. Barriers for electrons failed the same check (1.6 eV off, no better than no change), and oxynitrides, the interface's own dipole and the other properties are unchecked.", "properties": {"barrier for holes": {"bar": "missed, with an error in a change of 0.63 eV, where 0.5 was allowed and predicting no change gives 1.03", "least_change_taken_as_resolved": "0.65 eV"}}, "failed": {"barrier for electrons": "an error in a change of 1.63 eV, against a bar of 0.50 and 1.60 for predicting no change"}}, "caveats": ["By our own rule, a cell is partly crystallised if its cations' strongest Bragg peak is over half a perfect crystal's. Glassy ones have 0.15 to 0.4 of it, and some lie between.", "The hybrid's gaps of these glasses can miss those of real films by about 2 eV either way. Silica's is 9.9 eV against a measured 8.9 (Afanas'ev and Stesmans, 2000), and MgO's barriers on GaN are 2.3 eV for holes and 0.1 for electrons, against a measured 1.2 and 2.8 (Supardan and colleagues, 2019)."], "caution": "Some of these results are doubtful; see the notes after them.", "quench_ps": 13.8, "partly_crystallised": false, "strongest_bragg_peak_of_the_cations": 0.327, "barriers_ev": {"electrons": 0.082, "holes": -0.538}, "r2scan_gap_at_one_k_point_ev": 1.387, "largest_force_left_ev_angstrom": 0.117, "structure_from_learned_potential": {"lattice_angstrom": [[9.567, 5.524, 0.0], [-9.567, 5.524, 0.0], [0.0, 0.0, 46.388]], "sites_fractional": [["Ga", 0.9994, 0.5007, 0.604], ["Ga", 0.1622, 0.8338, 0.6064], ["Ga", 0.9997, 0.0008, 0.6039], ["Ga", 0.1668, 0.3367, 0.6057], ["Ga", 0.3314, 0.6692, 0.6039], ["Ga", 0.3319, 0.1663, 0.6056], ["Ga", 0.4985, 0.502, 0.6049], ["Ga", 0.665, 0.8346, 0.6052], ["Ga", 0.5005, 0.0028, 0.605], ["Ga", 0.667, 0.3335, 0.6043], ["Ga", 0.8296, 0.667, 0.6047], ["Ga", 0.8322, 0.1698, 0.6051], ["N", 0.1662, 0.6707, 0.5907], ["N", 0.3307, 0.9985, 0.5919], ["N", 0.1651, 0.1685, 0.5911], ["N", 0.3321, 0.5021, 0.5911], ["N", 0.4988, 0.835, 0.591], ["N", 0.5, 0.335, 0.5912], ["N", 0.6636, 0.6679, 0.591], ["N", 0.8332, 0.002, 0.5915], ["N", 0.6664, 0.1681, 0.5905], ["N", 0.8318, 0.5012, 0.5912], ["N", 0.998, 0.8342, 0.5909], ["N", 0.9998, 0.3332, 0.591], ["Ga", 0.1669, 0.6678, 0.5489], ["Ga", 0.3327, 0.9994, 0.5495], ["Ga", 0.1667, 0.1672, 0.5491], ["Ga", 0.3331, 0.5, 0.549], ["Ga", 0.5, 0.8337, 0.549], ["Ga", 0.4999, 0.3335, 0.5492], ["Ga", 0.6661, 0.6669, 0.549], ["Ga", 0.8333, 0.0003, 0.5492], ["Ga", 0.6667, 0.1667, 0.5487], ["Ga", 0.8331, 0.5001, 0.549], ["Ga", 0.0002, 0.8334, 0.5489], ["Ga", 0.0002, 0.333, 0.5491], ["N", 0.0, 0.5, 0.5351], ["N", 0.1667, 0.8333, 0.5351], ["N", 0.0, 0.0, 0.5351], ["N", 0.1667, 0.3333, 0.5351], ["N", 0.3333, 0.6667, 0.5351], ["N", 0.3333, 0.1667, 0.5351], ["N", 0.5, 0.5, 0.5351], ["N", 0.6667, 0.8333, 0.5351], ["N", 0.5, 0.0, 0.5351], ["N", 0.6667, 0.3333, 0.5351], ["N", 0.8333, 0.6667, 0.5351], ["N", 0.8333, 0.1667, 0.5351], ["Ga", 0.0, 0.5, 0.4929], ["Ga", 0.1667, 0.8333, 0.4929], ["Ga", 0.0, 0.0, 0.4929], ["Ga", 0.1667, 0.3333, 0.4929], ["Ga", 0.3333, 0.6667, 0.4929], ["Ga", 0.3333, 0.1667, 0.4929], ["Ga", 0.5, 0.5, 0.4929], ["Ga", 0.6667, 0.8333, 0.4929], ["Ga", 0.5, 0.0, 0.4929], ["Ga", 0.6667, 0.3333, 0.4929], ["Ga", 0.8333, 0.6667, 0.4929], ["Ga", 0.8333, 0.1667, 0.4929], ["N", 0.1667, 0.6667, 0.4791], ["N", 0.3333, 1.0, 0.4791], ["N", 0.1667, 0.1667, 0.4791], ["N", 0.3333, 0.5, 0.4791], ["N", 0.5, 0.8333, 0.4791], ["N", 0.5, 0.3333, 0.4791], ["N", 0.6667, 0.6667, 0.4791], ["N", 0.8333, 1.0, 0.4791], ["N", 0.6667, 0.1667, 0.4791], ["N", 0.8333, 0.5, 0.4791], ["N", 0.0, 0.8333, 0.4791], ["N", 1.0, 0.3333, 0.4791], ["Ga", 0.1667, 0.6667, 0.4369], ["Ga", 0.3333, 1.0, 0.4369], ["Ga", 0.1667, 0.1667, 0.4369], ["Ga", 0.3333, 0.5, 0.4369], ["Ga", 0.5, 0.8333, 0.4369], ["Ga", 0.5, 0.3333, 0.4369], ["Ga", 0.6667, 0.6667, 0.4369], ["Ga", 0.8333, 1.0, 0.4369], ["Ga", 0.6667, 0.1667, 0.4369], ["Ga", 0.8333, 0.5, 0.4369], ["Ga", 0.0, 0.8333, 0.4369], ["Ga", 1.0, 0.3333, 0.4369], ["N", 0.0, 0.5, 0.4231], ["N", 0.1667, 0.8333, 0.4231], ["N", 0.0, 0.0, 0.4231], ["N", 0.1667, 0.3333, 0.4231], ["N", 0.3333, 0.6667, 0.4231], ["N", 0.3333, 0.1667, 0.4231], ["N", 0.5, 0.5, 0.4231], ["N", 0.6667, 0.8333, 0.4231], ["N", 0.5, 0.0, 0.4231], ["N", 0.6667, 0.3333, 0.4231], ["N", 0.8333, 0.6667, 0.4231], ["N", 0.8333, 0.1667, 0.4231], ["Ga", 0.0, 0.5, 0.3809], ["Ga", 0.1667, 0.8333, 0.3809], ["Ga", 0.0, 0.0, 0.3809], ["Ga", 0.1667, 0.3333, 0.3809], ["Ga", 0.3333, 0.6667, 0.3809], ["Ga", 0.3333, 0.1667, 0.3809], ["Ga", 0.5, 0.5, 0.3809], ["Ga", 0.6667, 0.8333, 0.3809], ["Ga", 0.5, 0.0, 0.3809], ["Ga", 0.6667, 0.3333, 0.3809], ["Ga", 0.8333, 0.6667, 0.3809], ["Ga", 0.8333, 0.1667, 0.3809], ["N", 0.1667, 0.6667, 0.3671], ["N", 0.3333, 1.0, 0.3671], ["N", 0.1667, 0.1667, 0.3671], ["N", 0.3333, 0.5, 0.3671], ["N", 0.5, 0.8333, 0.3671], ["N", 0.5, 0.3333, 0.3671], ["N", 0.6667, 0.6667, 0.3671], ["N", 0.8333, 1.0, 0.3671], ["N", 0.6667, 0.1667, 0.3671], ["N", 0.8333, 0.5, 0.3671], ["N", 0.0, 0.8333, 0.3671], ["N", 1.0, 0.3333, 0.3671], ["H", 0.3333, 1.0, 0.3451], ["H", 0.1667, 0.1667, 0.3451], ["H", 0.3333, 0.5, 0.3451], ["H", 0.5, 0.8333, 0.3451], ["H", 0.6667, 0.6667, 0.3451], ["H", 0.6667, 0.1667, 0.3451], ["H", 0.8333, 0.5, 0.3451], ["H", 0.0, 0.8333, 0.3451], ["H", 1.0, 0.3333, 0.3451], ["Ga", 0.9997, 0.5001, 0.9974], ["Ga", 0.1693, 0.8358, 0.9995], ["Ga", 0.0063, 0.006, 0.0014], ["Ga", 0.168, 0.3357, 0.9984], ["Ga", 0.3341, 0.6668, 0.9996], ["Ga", 0.3387, 0.1719, 0.9995], ["Ga", 0.5004, 0.5004, 0.0008], ["Ga", 0.6679, 0.8347, 0.002], ["Ga", 0.4998, 0.9987, 0.9997], ["Ga", 0.6677, 0.3365, 0.0008], ["Ga", 0.836, 0.6688, 0.0021], ["Ga", 0.8387, 0.1708, 0.0004], ["N", 0.1662, 0.6669, 0.0127], ["N", 0.3349, 0.0022, 0.0134], ["N", 0.173, 0.1723, 0.0136], ["N", 0.3324, 0.5015, 0.0137], ["N", 0.5002, 0.8332, 0.0139], ["N", 0.5025, 0.3346, 0.0148], ["N", 0.6686, 0.6686, 0.0146], ["N", 0.8354, 0.0028, 0.0142], ["N", 0.6676, 0.1672, 0.0131], ["N", 0.8358, 0.5014, 0.0137], ["N", 0.0043, 0.8364, 0.0143], ["N", 0.0021, 0.3375, 0.0138], ["Ga", 0.1662, 0.6662, 0.0552], ["Ga", 0.3335, 0.0004, 0.0556], ["Ga", 0.1683, 0.1683, 0.0557], ["Ga", 0.3326, 0.5, 0.0556], ["Ga", 0.4995, 0.8331, 0.0561], ["Ga", 0.5002, 0.3332, 0.0562], ["Ga", 0.6666, 0.6665, 0.0564], ["Ga", 0.8338, 0.0008, 0.0562], ["Ga", 0.6668, 0.1666, 0.0556], ["Ga", 0.8343, 0.4998, 0.0559], ["Ga", 0.0013, 0.8339, 0.0562], ["Ga", 0.0008, 0.3345, 0.0555], ["N", 0.0, 0.5, 0.0698], ["N", 0.1667, 0.8333, 0.0698], ["N", 0.0, 0.0, 0.0698], ["N", 0.1667, 0.3333, 0.0698], ["N", 0.3333, 0.6667, 0.0698], ["N", 0.3333, 0.1667, 0.0698], ["N", 0.5, 0.5, 0.0698], ["N", 0.6667, 0.8333, 0.0698], ["N", 0.5, 0.0, 0.0698], ["N", 0.6667, 0.3333, 0.0698], ["N", 0.8333, 0.6667, 0.0698], ["N", 0.8333, 0.1667, 0.0698], ["Ga", 0.0, 0.5, 0.112], ["Ga", 0.1667, 0.8333, 0.112], ["Ga", 0.0, 0.0, 0.112], ["Ga", 0.1667, 0.3333, 0.112], ["Ga", 0.3333, 0.6667, 0.112], ["Ga", 0.3333, 0.1667, 0.112], ["Ga", 0.5, 0.5, 0.112], ["Ga", 0.6667, 0.8333, 0.112], ["Ga", 0.5, 0.0, 0.112], ["Ga", 0.6667, 0.3333, 0.112], ["Ga", 0.8333, 0.6667, 0.112], ["Ga", 0.8333, 0.1667, 0.112], ["N", 0.1667, 0.6667, 0.1258], ["N", 0.3333, 1.0, 0.1258], ["N", 0.1667, 0.1667, 0.1258], ["N", 0.3333, 0.5, 0.1258], ["N", 0.5, 0.8333, 0.1258], ["N", 0.5, 0.3333, 0.1258], ["N", 0.6667, 0.6667, 0.1258], ["N", 0.8333, 1.0, 0.1258], ["N", 0.6667, 0.1667, 0.1258], ["N", 0.8333, 0.5, 0.1258], ["N", 0.0, 0.8333, 0.1258], ["N", 1.0, 0.3333, 0.1258], ["Ga", 0.1667, 0.6667, 0.168], ["Ga", 0.3333, 1.0, 0.168], ["Ga", 0.1667, 0.1667, 0.168], ["Ga", 0.3333, 0.5, 0.168], ["Ga", 0.5, 0.8333, 0.168], ["Ga", 0.5, 0.3333, 0.168], ["Ga", 0.6667, 0.6667, 0.168], ["Ga", 0.8333, 1.0, 0.168], ["Ga", 0.6667, 0.1667, 0.168], ["Ga", 0.8333, 0.5, 0.168], ["Ga", 0.0, 0.8333, 0.168], ["Ga", 1.0, 0.3333, 0.168], ["N", 0.0, 0.5, 0.1818], ["N", 0.1667, 0.8333, 0.1818], ["N", 0.0, 0.0, 0.1818], ["N", 0.1667, 0.3333, 0.1818], ["N", 0.3333, 0.6667, 0.1818], ["N", 0.3333, 0.1667, 0.1818], ["N", 0.5, 0.5, 0.1818], ["N", 0.6667, 0.8333, 0.1818], ["N", 0.5, 0.0, 0.1818], ["N", 0.6667, 0.3333, 0.1818], ["N", 0.8333, 0.6667, 0.1818], ["N", 0.8333, 0.1667, 0.1818], ["Ga", 0.0, 0.5, 0.224], ["Ga", 0.1667, 0.8333, 0.224], ["Ga", 0.0, 0.0, 0.224], ["Ga", 0.1667, 0.3333, 0.224], ["Ga", 0.3333, 0.6667, 0.224], ["Ga", 0.3333, 0.1667, 0.224], ["Ga", 0.5, 0.5, 0.224], ["Ga", 0.6667, 0.8333, 0.224], ["Ga", 0.5, 0.0, 0.224], ["Ga", 0.6667, 0.3333, 0.224], ["Ga", 0.8333, 0.6667, 0.224], ["Ga", 0.8333, 0.1667, 0.224], ["N", 0.1667, 0.6667, 0.2377], ["N", 0.3333, 1.0, 0.2377], ["N", 0.1667, 0.1667, 0.2377], ["N", 0.3333, 0.5, 0.2377], ["N", 0.5, 0.8333, 0.2377], ["N", 0.5, 0.3333, 0.2377], ["N", 0.6667, 0.6667, 0.2377], ["N", 0.8333, 1.0, 0.2377], ["N", 0.6667, 0.1667, 0.2377], ["N", 0.8333, 0.5, 0.2377], ["N", 0.0, 0.8333, 0.2377], ["N", 1.0, 0.3333, 0.2377], ["H", 0.3333, 1.0, 0.2597], ["H", 0.1667, 0.1667, 0.2597], ["H", 0.3333, 0.5, 0.2597], ["H", 0.5, 0.8333, 0.2597], ["H", 0.6667, 0.6667, 0.2597], ["H", 0.6667, 0.1667, 0.2597], ["H", 0.8333, 0.5, 0.2597], ["H", 0.0, 0.8333, 0.2597], ["H", 1.0, 0.3333, 0.2597], ["O", 0.6294, 0.6266, 0.8101], ["O", 0.6656, 1.0, 0.9117], ["O", 0.348, 0.5416, 0.8073], ["Sn", 0.2002, 0.4107, 0.7814], ["Hf", 0.3258, 0.5018, 0.8886], ["Sn", 0.3401, 0.0119, 0.9355], ["O", 0.5525, 0.1968, 0.8034], ["O", 0.9729, 0.6546, 0.6923], ["Sn", 0.2305, 0.7421, 0.7857], ["N", 0.6692, 0.0018, 0.6943], ["N", 0.3816, 0.8211, 0.8168], ["O", 0.9689, 0.1964, 0.896], ["Hf", 0.957, 0.8094, 0.6699], ["Hf", 0.649, 0.2414, 0.876], ["N", 0.2206, 0.2582, 0.7571], ["O", 0.7819, 0.1845, 0.8591], ["O", 0.8228, 0.1662, 0.6451], ["Sn", 0.0534, 0.1065, 0.7331], ["O", 0.1676, 0.8144, 0.8577], ["N", 0.0272, 0.4755, 0.8443], ["O", 0.1692, 0.5064, 0.911], ["O", 0.2204, 0.015, 0.904], ["O", 0.5186, 0.0094, 0.6447], ["N", 0.6758, 0.5159, 0.9122], ["Sn", 0.9186, 0.5636, 0.8346], ["O", 0.2595, 0.997, 0.8003], ["O", 0.0144, 0.6841, 0.9112], ["Hf", 0.0123, 0.3225, 0.9313], ["Hf", 0.8292, 0.0139, 0.67], ["Hf", 0.1758, 0.1812, 0.6677], ["O", 0.8361, 0.8605, 0.6943], ["O", 0.6565, 0.3187, 0.6448], ["N", 0.3268, 0.1753, 0.6454], ["Sn", 0.5128, 0.8258, 0.9349], ["N", 0.9962, 0.5032, 0.9555], ["O", 0.8439, 0.1905, 0.96], ["Sn", 0.8702, 0.0416, 0.7979], ["Sn", 0.3286, 0.7019, 0.7271], ["Hf", 0.4981, 0.3293, 0.6654], ["N", 0.4871, 0.6891, 0.6987], ["O", 0.3674, 0.1789, 0.9595], ["O", 0.2057, 0.3449, 0.8596], ["Sn", 0.7989, 0.0146, 0.8777], ["Sn", 0.4243, 0.3461, 0.7313], ["Hf", 0.6667, 0.8461, 0.7282], ["N", 0.3205, 0.8289, 0.6928], ["O", 0.918, 0.0685, 0.8416], ["O", 0.3735, 0.6695, 0.8615], ["O", 0.3392, 0.6868, 0.9592], ["O", 0.1367, 0.3238, 0.9599], ["N", 0.3345, 0.3389, 0.6932], ["O", 0.1904, 0.8427, 0.9588], ["O", 0.9997, 0.0, 0.646], ["Sn", 0.4977, 0.8469, 0.6697], ["Sn", 0.6692, 0.1732, 0.6728], ["O", 0.6735, 0.8357, 0.961], ["O", 0.863, 0.0281, 0.7504], ["Sn", 0.6724, 0.1668, 0.94], ["O", 0.1482, 0.0186, 0.7042], ["O", 0.3394, 0.8257, 0.9108], ["O", 0.6596, 0.8197, 0.8618], ["O", 0.5065, 0.6681, 0.9114], ["Sn", 0.8065, 0.4867, 0.7119], ["Sn", 0.489, 0.3661, 0.9334], ["O", 0.1954, 0.5386, 0.6947], ["Hf", 0.5102, 0.7051, 0.8252], ["Sn", 0.704, 0.5758, 0.7734], ["Sn", 0.3771, 0.1924, 0.7866], ["Hf", 0.1335, 0.6482, 0.6695], ["O", 0.0514, 0.7142, 0.803], ["O", 0.9795, 0.9483, 0.7922], ["O", 0.489, 0.4946, 0.6453], ["O", 0.0196, 0.5086, 0.6423], ["O", 0.7004, 0.715, 0.7485], ["O", 0.3572, 0.2849, 0.8228], ["Sn", 0.0443, 0.8517, 0.8854], ["Sn", 0.5483, 0.0226, 0.8131], ["O", 0.5114, 0.0307, 0.8581], ["O", 0.0051, 0.0066, 0.9622], ["O", 0.1266, 0.8126, 0.6465], ["O", 0.5197, 0.5407, 0.8594], ["O", 0.8225, 0.6841, 0.6436], ["Hf", 0.3485, 0.5186, 0.6733], ["O", 0.7311, 0.4291, 0.8573], ["N", 0.1966, 0.5734, 0.7601], ["O", 0.1848, 0.3442, 0.6459], ["O", 0.7568, 0.4941, 0.8068], ["O", 0.0045, 0.1525, 0.6946], ["O", 0.6653, 0.8564, 0.6445], ["O", 0.0181, 0.2608, 0.8024], ["O", 0.5071, 0.8285, 0.7493], ["Hf", 0.2839, 0.2107, 0.8681], ["O", 0.4885, 0.4904, 0.9628], ["O", 0.8463, 0.6806, 0.9619], ["N", 0.5094, 0.4006, 0.7702], ["O", 0.3326, 0.6734, 0.6449], ["O", 0.8119, 0.3257, 0.6977], ["Hf", 0.3489, 0.835, 0.8629], ["O", 0.4912, 0.1615, 0.6914], ["Sn", 0.3236, 0.993, 0.714], ["Sn", 0.1693, 0.6685, 0.9351], ["Hf", 0.0047, 0.291, 0.8488], ["O", 0.6106, 0.444, 0.7035], ["O", 0.5217, 0.1746, 0.9142], ["Hf", 0.0777, 0.8986, 0.82], ["O", 0.6739, 0.3432, 0.9601], ["O", 0.9098, 0.7343, 0.8508], ["O", 0.2621, 0.8429, 0.7476], ["O", 0.3838, 0.1457, 0.7431], ["O", 0.8462, 0.5552, 0.7506], ["O", 0.8039, 0.3235, 0.9122], ["O", 0.1195, 0.0214, 0.856], ["Hf", 0.5711, 0.426, 0.8317], ["Sn", 0.8503, 0.8494, 0.9444], ["N", 0.5032, 0.9933, 0.9581], ["Sn", 0.8371, 0.5193, 0.9336], ["Sn", 0.6708, 0.6719, 0.8876], ["N", 0.662, 0.9316, 0.8051], ["N", 0.3424, 0.338, 0.9044], ["O", 0.4828, 0.26, 0.8631], ["N", 0.86, 0.8592, 0.9009]]}, "structure_after_r2scan": {"lattice_angstrom": [[9.567, 5.524, 0.0], [-9.567, 5.524, 0.0], [0.0, 0.0, 46.388]], "sites_fractional": [["Ga", 0.9987, 0.4986, 0.6039], ["Ga", 0.1617, 0.8317, 0.6065], ["Ga", 0.9989, 0.9986, 0.6039], ["Ga", 0.1659, 0.3346, 0.6052], ["Ga", 0.3309, 0.6669, 0.6038], ["Ga", 0.3312, 0.1643, 0.6057], ["Ga", 0.4983, 0.4998, 0.6049], ["Ga", 0.6642, 0.8326, 0.605], ["Ga", 0.5001, 0.0006, 0.605], ["Ga", 0.6669, 0.3314, 0.6043], ["Ga", 0.8294, 0.6655, 0.6048], ["Ga", 0.8318, 0.1677, 0.6051], ["N", 0.1657, 0.6688, 0.5908], ["N", 0.3304, 0.9965, 0.592], ["N", 0.1644, 0.1666, 0.5911], ["N", 0.3319, 0.5002, 0.5911], ["N", 0.4983, 0.8331, 0.5909], ["N", 0.4998, 0.3332, 0.5912], ["N", 0.6633, 0.6663, 0.591], ["N", 0.8325, 0.0, 0.5915], ["N", 0.6661, 0.166, 0.5906], ["N", 0.8313, 0.4997, 0.5912], ["N", 0.9981, 0.8326, 0.591], ["N", 0.9991, 0.3314, 0.5909], ["Ga", 0.1668, 0.6677, 0.549], ["Ga", 0.3326, 0.9992, 0.5496], ["Ga", 0.1666, 0.1669, 0.5491], ["Ga", 0.3332, 0.4999, 0.549], ["Ga", 0.4999, 0.8335, 0.549], ["Ga", 0.4999, 0.3333, 0.5492], ["Ga", 0.6661, 0.6666, 0.5491], ["Ga", 0.8333, 0.0002, 0.5492], ["Ga", 0.6666, 0.1665, 0.5488], ["Ga", 0.8329, 0.5, 0.549], ["Ga", 0.0002, 0.8332, 0.549], ["Ga", 0.0001, 0.3327, 0.549], ["N", 0.0, 0.5, 0.5351], ["N", 0.1667, 0.8333, 0.5351], ["N", 0.0, 0.0, 0.5351], ["N", 0.1667, 0.3333, 0.5351], ["N", 0.3333, 0.6667, 0.5351], ["N", 0.3333, 0.1667, 0.5351], ["N", 0.5, 0.5, 0.5351], ["N", 0.6667, 0.8333, 0.5351], ["N", 0.5, 0.0, 0.5351], ["N", 0.6667, 0.3333, 0.5351], ["N", 0.8333, 0.6667, 0.5351], ["N", 0.8333, 0.1667, 0.5351], ["Ga", 0.0, 0.5, 0.4929], ["Ga", 0.1667, 0.8333, 0.4929], ["Ga", 0.0, 0.0, 0.4929], ["Ga", 0.1667, 0.3333, 0.4929], ["Ga", 0.3333, 0.6667, 0.4929], ["Ga", 0.3333, 0.1667, 0.4929], ["Ga", 0.5, 0.5, 0.4929], ["Ga", 0.6667, 0.8333, 0.4929], ["Ga", 0.5, 0.0, 0.4929], ["Ga", 0.6667, 0.3333, 0.4929], ["Ga", 0.8333, 0.6667, 0.4929], ["Ga", 0.8333, 0.1667, 0.4929], ["N", 0.1667, 0.6667, 0.4791], ["N", 0.3333, 1.0, 0.4791], ["N", 0.1667, 0.1667, 0.4791], ["N", 0.3333, 0.5, 0.4791], ["N", 0.5, 0.8333, 0.4791], ["N", 0.5, 0.3333, 0.4791], ["N", 0.6667, 0.6667, 0.4791], ["N", 0.8333, 1.0, 0.4791], ["N", 0.6667, 0.1667, 0.4791], ["N", 0.8333, 0.5, 0.4791], ["N", 0.0, 0.8333, 0.4791], ["N", 1.0, 0.3333, 0.4791], ["Ga", 0.1667, 0.6667, 0.4369], ["Ga", 0.3333, 1.0, 0.4369], ["Ga", 0.1667, 0.1667, 0.4369], ["Ga", 0.3333, 0.5, 0.4369], ["Ga", 0.5, 0.8333, 0.4369], ["Ga", 0.5, 0.3333, 0.4369], ["Ga", 0.6667, 0.6667, 0.4369], ["Ga", 0.8333, 1.0, 0.4369], ["Ga", 0.6667, 0.1667, 0.4369], ["Ga", 0.8333, 0.5, 0.4369], ["Ga", 0.0, 0.8333, 0.4369], ["Ga", 1.0, 0.3333, 0.4369], ["N", 0.0, 0.5, 0.4231], ["N", 0.1667, 0.8333, 0.4231], ["N", 0.0, 0.0, 0.4231], ["N", 0.1667, 0.3333, 0.4231], ["N", 0.3333, 0.6667, 0.4231], ["N", 0.3333, 0.1667, 0.4231], ["N", 0.5, 0.5, 0.4231], ["N", 0.6667, 0.8333, 0.4231], ["N", 0.5, 0.0, 0.4231], ["N", 0.6667, 0.3333, 0.4231], ["N", 0.8333, 0.6667, 0.4231], ["N", 0.8333, 0.1667, 0.4231], ["Ga", 0.0, 0.5, 0.3809], ["Ga", 0.1667, 0.8333, 0.3809], ["Ga", 0.0, 0.0, 0.3809], ["Ga", 0.1667, 0.3333, 0.3809], ["Ga", 0.3333, 0.6667, 0.3809], ["Ga", 0.3333, 0.1667, 0.3809], ["Ga", 0.5, 0.5, 0.3809], ["Ga", 0.6667, 0.8333, 0.3809], ["Ga", 0.5, 0.0, 0.3809], ["Ga", 0.6667, 0.3333, 0.3809], ["Ga", 0.8333, 0.6667, 0.3809], ["Ga", 0.8333, 0.1667, 0.3809], ["N", 0.1667, 0.6667, 0.3671], ["N", 0.3333, 1.0, 0.3671], ["N", 0.1667, 0.1667, 0.3671], ["N", 0.3333, 0.5, 0.3671], ["N", 0.5, 0.8333, 0.3671], ["N", 0.5, 0.3333, 0.3671], ["N", 0.6667, 0.6667, 0.3671], ["N", 0.8333, 1.0, 0.3671], ["N", 0.6667, 0.1667, 0.3671], ["N", 0.8333, 0.5, 0.3671], ["N", 0.0, 0.8333, 0.3671], ["N", 1.0, 0.3333, 0.3671], ["H", 0.3333, 1.0, 0.3451], ["H", 0.1667, 0.1667, 0.3451], ["H", 0.3333, 0.5, 0.3451], ["H", 0.5, 0.8333, 0.3451], ["H", 0.6667, 0.6667, 0.3451], ["H", 0.6667, 0.1667, 0.3451], ["H", 0.8333, 0.5, 0.3451], ["H", 0.0, 0.8333, 0.3451], ["H", 1.0, 0.3333, 0.3451], ["Ga", 0.9993, 0.4978, 0.9974], ["Ga", 0.1688, 0.8336, 0.9994], ["Ga", 0.0056, 0.0037, 0.001], ["Ga", 0.1674, 0.3333, 0.9985], ["Ga", 0.3338, 0.6648, 0.9996], ["Ga", 0.3382, 0.1695, 0.9994], ["Ga", 0.5002, 0.4983, 0.0006], ["Ga", 0.6677, 0.8328, 0.0019], ["Ga", 0.4994, 0.9963, 0.9995], ["Ga", 0.6671, 0.3343, 0.0007], ["Ga", 0.8354, 0.6663, 0.002], ["Ga", 0.8384, 0.169, 0.0004], ["N", 0.1661, 0.6651, 0.0127], ["N", 0.3347, 0.0001, 0.0133], ["N", 0.1723, 0.1698, 0.0134], ["N", 0.3325, 0.4996, 0.0135], ["N", 0.5001, 0.8313, 0.0139], ["N", 0.5021, 0.3325, 0.0146], ["N", 0.6685, 0.6669, 0.0144], ["N", 0.8353, 0.0012, 0.014], ["N", 0.6674, 0.1653, 0.0131], ["N", 0.8355, 0.4993, 0.0137], ["N", 0.0039, 0.8342, 0.0141], ["N", 0.0018, 0.3355, 0.0138], ["Ga", 0.1661, 0.666, 0.0552], ["Ga", 0.3334, 0.0002, 0.0556], ["Ga", 0.1681, 0.168, 0.0556], ["Ga", 0.3326, 0.4997, 0.0555], ["Ga", 0.4995, 0.8329, 0.056], ["Ga", 0.5001, 0.333, 0.0562], ["Ga", 0.6666, 0.6663, 0.0563], ["Ga", 0.8338, 0.0006, 0.0561], ["Ga", 0.6667, 0.1664, 0.0556], ["Ga", 0.8342, 0.4996, 0.0559], ["Ga", 0.0011, 0.8337, 0.0561], ["Ga", 0.0007, 0.3344, 0.0556], ["N", 0.0, 0.5, 0.0698], ["N", 0.1667, 0.8333, 0.0698], ["N", 0.0, 0.0, 0.0698], ["N", 0.1667, 0.3333, 0.0698], ["N", 0.3333, 0.6667, 0.0698], ["N", 0.3333, 0.1667, 0.0698], ["N", 0.5, 0.5, 0.0698], ["N", 0.6667, 0.8333, 0.0698], ["N", 0.5, 0.0, 0.0698], ["N", 0.6667, 0.3333, 0.0698], ["N", 0.8333, 0.6667, 0.0698], ["N", 0.8333, 0.1667, 0.0698], ["Ga", 0.0, 0.5, 0.112], ["Ga", 0.1667, 0.8333, 0.112], ["Ga", 0.0, 0.0, 0.112], ["Ga", 0.1667, 0.3333, 0.112], ["Ga", 0.3333, 0.6667, 0.112], ["Ga", 0.3333, 0.1667, 0.112], ["Ga", 0.5, 0.5, 0.112], ["Ga", 0.6667, 0.8333, 0.112], ["Ga", 0.5, 0.0, 0.112], ["Ga", 0.6667, 0.3333, 0.112], ["Ga", 0.8333, 0.6667, 0.112], ["Ga", 0.8333, 0.1667, 0.112], ["N", 0.1667, 0.6667, 0.1258], ["N", 0.3333, 1.0, 0.1258], ["N", 0.1667, 0.1667, 0.1258], ["N", 0.3333, 0.5, 0.1258], ["N", 0.5, 0.8333, 0.1258], ["N", 0.5, 0.3333, 0.1258], ["N", 0.6667, 0.6667, 0.1258], ["N", 0.8333, 1.0, 0.1258], ["N", 0.6667, 0.1667, 0.1258], ["N", 0.8333, 0.5, 0.1258], ["N", 0.0, 0.8333, 0.1258], ["N", 1.0, 0.3333, 0.1258], ["Ga", 0.1667, 0.6667, 0.168], ["Ga", 0.3333, 1.0, 0.168], ["Ga", 0.1667, 0.1667, 0.168], ["Ga", 0.3333, 0.5, 0.168], ["Ga", 0.5, 0.8333, 0.168], ["Ga", 0.5, 0.3333, 0.168], ["Ga", 0.6667, 0.6667, 0.168], ["Ga", 0.8333, 1.0, 0.168], ["Ga", 0.6667, 0.1667, 0.168], ["Ga", 0.8333, 0.5, 0.168], ["Ga", 0.0, 0.8333, 0.168], ["Ga", 1.0, 0.3333, 0.168], ["N", 0.0, 0.5, 0.1818], ["N", 0.1667, 0.8333, 0.1818], ["N", 0.0, 0.0, 0.1818], ["N", 0.1667, 0.3333, 0.1818], ["N", 0.3333, 0.6667, 0.1818], ["N", 0.3333, 0.1667, 0.1818], ["N", 0.5, 0.5, 0.1818], ["N", 0.6667, 0.8333, 0.1818], ["N", 0.5, 0.0, 0.1818], ["N", 0.6667, 0.3333, 0.1818], ["N", 0.8333, 0.6667, 0.1818], ["N", 0.8333, 0.1667, 0.1818], ["Ga", 0.0, 0.5, 0.224], ["Ga", 0.1667, 0.8333, 0.224], ["Ga", 0.0, 0.0, 0.224], ["Ga", 0.1667, 0.3333, 0.224], ["Ga", 0.3333, 0.6667, 0.224], ["Ga", 0.3333, 0.1667, 0.224], ["Ga", 0.5, 0.5, 0.224], ["Ga", 0.6667, 0.8333, 0.224], ["Ga", 0.5, 0.0, 0.224], ["Ga", 0.6667, 0.3333, 0.224], ["Ga", 0.8333, 0.6667, 0.224], ["Ga", 0.8333, 0.1667, 0.224], ["N", 0.1667, 0.6667, 0.2377], ["N", 0.3333, 1.0, 0.2377], ["N", 0.1667, 0.1667, 0.2377], ["N", 0.3333, 0.5, 0.2377], ["N", 0.5, 0.8333, 0.2377], ["N", 0.5, 0.3333, 0.2377], ["N", 0.6667, 0.6667, 0.2377], ["N", 0.8333, 1.0, 0.2377], ["N", 0.6667, 0.1667, 0.2377], ["N", 0.8333, 0.5, 0.2377], ["N", 0.0, 0.8333, 0.2377], ["N", 1.0, 0.3333, 0.2377], ["H", 0.3333, 1.0, 0.2597], ["H", 0.1667, 0.1667, 0.2597], ["H", 0.3333, 0.5, 0.2597], ["H", 0.5, 0.8333, 0.2597], ["H", 0.6667, 0.6667, 0.2597], ["H", 0.6667, 0.1667, 0.2597], ["H", 0.8333, 0.5, 0.2597], ["H", 0.0, 0.8333, 0.2597], ["H", 1.0, 0.3333, 0.2597], ["O", 0.6256, 0.617, 0.81], ["O", 0.6632, 0.9938, 0.9115], ["O", 0.3439, 0.5313, 0.8072], ["Sn", 0.1965, 0.3996, 0.7813], ["Hf", 0.3248, 0.4947, 0.8879], ["Sn", 0.3395, 0.0069, 0.9353], ["O", 0.5444, 0.1857, 0.8031], ["O", 0.9709, 0.6489, 0.6924], ["Sn", 0.2238, 0.7286, 0.7853], ["N", 0.667, 0.9968, 0.6944], ["N", 0.3759, 0.8119, 0.8161], ["O", 0.9666, 0.1864, 0.8965], ["Hf", 0.9575, 0.8054, 0.6704], ["Hf", 0.6433, 0.2285, 0.8757], ["N", 0.215, 0.2472, 0.757], ["O", 0.7792, 0.1755, 0.8588], ["O", 0.8227, 0.1609, 0.6451], ["Sn", 0.0496, 0.0949, 0.7328], ["O", 0.1641, 0.8068, 0.8575], ["N", 0.0244, 0.4661, 0.8441], ["O", 0.1688, 0.5004, 0.9109], ["O", 0.2179, 0.0085, 0.9039], ["O", 0.519, 0.0044, 0.6446], ["N", 0.6748, 0.5088, 0.9117], ["Sn", 0.9117, 0.5502, 0.8348], ["O", 0.2472, 0.9893, 0.7993], ["O", 0.014, 0.6783, 0.9113], ["Hf", 0.0121, 0.3159, 0.9312], ["Hf", 0.8264, 0.0073, 0.67], ["Hf", 0.172, 0.1774, 0.6672], ["O", 0.8336, 0.8554, 0.6946], ["O", 0.654, 0.3128, 0.6446], ["N", 0.3229, 0.169, 0.6455], ["Sn", 0.5109, 0.8193, 0.9345], ["N", 0.9958, 0.4984, 0.9554], ["O", 0.8434, 0.1857, 0.96], ["Sn", 0.8643, 0.0284, 0.7984], ["Sn", 0.3254, 0.6936, 0.7269], ["Hf", 0.4959, 0.3218, 0.6654], ["N", 0.4855, 0.6827, 0.6985], ["O", 0.3671, 0.1737, 0.9594], ["O", 0.2022, 0.3354, 0.8601], ["Sn", 0.797, 0.0059, 0.8778], ["Sn", 0.4204, 0.3383, 0.7312], ["Hf", 0.6659, 0.8399, 0.7287], ["N", 0.3187, 0.8222, 0.6926], ["O", 0.9149, 0.0594, 0.8417], ["O", 0.3724, 0.6618, 0.861], ["O", 0.3382, 0.6816, 0.9591], ["O", 0.1365, 0.3194, 0.96], ["N", 0.3324, 0.3327, 0.693], ["O", 0.1903, 0.8378, 0.9587], ["O", 0.9973, 0.9962, 0.6458], ["Sn", 0.4963, 0.8413, 0.6699], ["Sn", 0.6677, 0.1672, 0.6729], ["O", 0.6721, 0.8316, 0.9608], ["O", 0.8603, 0.0177, 0.7508], ["Sn", 0.6716, 0.1607, 0.9399], ["O", 0.1423, 0.006, 0.7039], ["O", 0.3381, 0.8197, 0.9104], ["O", 0.6592, 0.8112, 0.8612], ["O", 0.5071, 0.6623, 0.911], ["Sn", 0.8036, 0.4811, 0.7118], ["Sn", 0.4878, 0.3619, 0.933], ["O", 0.1935, 0.5326, 0.6943], ["Hf", 0.5075, 0.6966, 0.8245], ["Sn", 0.7004, 0.5672, 0.7736], ["Sn", 0.3709, 0.1841, 0.7862], ["Hf", 0.1312, 0.6419, 0.6694], ["O", 0.0461, 0.7007, 0.8034], ["O", 0.9556, 0.9171, 0.7938], ["O", 0.4871, 0.4882, 0.6451], ["O", 0.0171, 0.5035, 0.6422], ["O", 0.6965, 0.7053, 0.7484], ["O", 0.3513, 0.2751, 0.8227], ["Sn", 0.041, 0.8435, 0.8854], ["Sn", 0.5429, 0.0125, 0.8124], ["O", 0.5081, 0.0197, 0.8575], ["O", 0.0024, 0.9996, 0.9618], ["O", 0.1259, 0.8084, 0.6466], ["O", 0.5167, 0.5302, 0.8593], ["O", 0.8244, 0.6828, 0.6437], ["Hf", 0.3487, 0.514, 0.6732], ["O", 0.7244, 0.4148, 0.8568], ["N", 0.1931, 0.5616, 0.7597], ["O", 0.1822, 0.3391, 0.6455], ["O", 0.7522, 0.4829, 0.8065], ["O", 0.0023, 0.146, 0.6949], ["O", 0.6638, 0.8504, 0.6445], ["O", 0.016, 0.2495, 0.8023], ["O", 0.5038, 0.8203, 0.7489], ["Hf", 0.2785, 0.1996, 0.8683], ["O", 0.4934, 0.4893, 0.9624], ["O", 0.8441, 0.6737, 0.9616], ["N", 0.5059, 0.3913, 0.77], ["O", 0.3303, 0.6681, 0.6446], ["O", 0.8101, 0.3216, 0.6973], ["Hf", 0.3448, 0.825, 0.8621], ["O", 0.4879, 0.1533, 0.6911], ["Sn", 0.3205, 0.9847, 0.7138], ["Sn", 0.1683, 0.6625, 0.935], ["Hf", 0.0017, 0.2821, 0.8484], ["O", 0.6076, 0.4369, 0.7034], ["O", 0.5204, 0.1673, 0.9141], ["Hf", 0.0716, 0.8848, 0.8201], ["O", 0.6741, 0.3378, 0.96], ["O", 0.9015, 0.7186, 0.8524], ["O", 0.2564, 0.8321, 0.7475], ["O", 0.3795, 0.1376, 0.7428], ["O", 0.8427, 0.5466, 0.7506], ["O", 0.8031, 0.3167, 0.9119], ["O", 0.1133, 0.0107, 0.8557], ["Hf", 0.5649, 0.4136, 0.8314], ["Sn", 0.8473, 0.8418, 0.9442], ["N", 0.5026, 0.9877, 0.9579], ["Sn", 0.8352, 0.5117, 0.9332], ["Sn", 0.6722, 0.6646, 0.8868], ["N", 0.6562, 0.921, 0.8045], ["N", 0.339, 0.3295, 0.9045], ["O", 0.4762, 0.2466, 0.8629], ["N", 0.8587, 0.853, 0.9008]]}, "definitions": "The barrier for holes is the channel's valence edge less the insulator's, and that for electrons is the insulator's conduction edge less the channel's. By our own rule, the glass's valence edge passes over one filled level for every 20 anions, which in oxides usually puts it 0.2 to 0.7 eV under the highest, and with nitrogen can put it further. Its conduction edge passes over up to as many empty levels that are spread over fewer than ten atoms.", "notes_on_the_results": {"known_limit": "Against 12 measured cases on GaN and SiC, ten of this method's conduction edges were within about 0.8 eV, as often high as low. MgO's was about 3 eV too low, and that of an oxide of Al and Ti 1.5 eV too high. So a change in the barrier for electrons between insulators was no better than predicting none. "}, "run_times": ["r²SCAN and HSE06 on the channel's crystal (4 atoms): 11 s on 16 vCPUs (Intel Xeon).", "melt, quench and vibrations of the glass with PET-MAD, 6 runs (107 atoms): 2,401 to 2,571 s each on 4 vCPUs (AMD EPYC).", "r²SCAN relaxation of the glass in the DFT code, 6 runs (107 atoms): 187 to 703 s each on 16 vCPUs (Intel Xeon).", "levels of the glass in the DFT code, once with HSE06 and twice with dielectric-dependent PBE0, 6 runs (107 atoms): 375 to 945 s each on 16 vCPUs (AMD EPYC, Intel Xeon).", "melt and quench of the insulator on the channel with PET-MAD, 10 runs (289 atoms): 753 to 5,205 s each on 16 vCPUs (AMD EPYC, Intel Xeon).", "r²SCAN relaxation of the stack in the DFT code, 10 runs (379 atoms): 431 to 2,331 s each on 16 vCPUs (AMD EPYC, Intel Xeon)."]}